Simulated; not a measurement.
{"formula": "BiTe2", "space_group": "C2/m", "property": "spin–orbit splittings at the band edges", "method": {"name": "r²SCAN with spin–orbit coupling", "program": "dft", "known_error": "In our tests on 11 semiconductors with no atom heavier than tellurium, r²SCAN's split-off energies were typically 5% under the measured ones (in Carrier and Wei, arXiv:cond-mat/0403409), while its gaps are usually too narrow, and its spin splittings have had only one test against measurement (Sakano et al., arXiv:1205.3005)."}, "notes": ["The bands, and so the gap, were made self-consistent with spin–orbit coupling, with no atom moved.", "The remaining notes are on the crystal's structure and ground state.", "Without spin–orbit coupling, the gap in r²SCAN+rVV10 of a compound of Pb, Bi or Po can be far wider than the real one, as it is in PbTe and Bi₂Te₃.", "With spin–orbit coupling a gap in r²SCAN+rVV10 is usually too narrow, so it needn't be nearer the real one than the gap without."], "caution": "The crystal's structure or ground state is in some doubt; see the notes after the results.", "values": {"r²SCAN_gap_without_the_coupling_eV": 0.51, "r²SCAN_gap_with_the_coupling_eV": 0.0}, "structure": {"cell": {"a": 18.362, "b": 4.422, "c": 13.193, "beta": 128.14}, "sites": [["Bi", "4i", 0.1164, 0, 0.4045], ["Bi", "4i", 0.1969, 0, 0.0854], ["Te", "4i", 0.1542, 0, 0.8325], ["Te", "4i", 0.2954, 0, 0.6616], ["Te", "4i", 0.4082, 0, 0.4494], ["Te", "4i", 0.4624, 0, 0.0645]], "relaxed_in": "r²SCAN+rVV10", "starting_structure": "a guess, made by putting other elements into another crystal's structure, and relaxing or resizing it with learned potentials"}, "ground_state": {"method": "r²SCAN+rVV10", "program": "dft", "energy_above_hull_meV_per_atom": 47, "magnetic_order": "none"}, "notes_on_the_results": {"notes": ["With the coupling any gap is under 0.05 eV in this functional, so there are no band edges to tell of.", "HSE06 with the coupling keeps a gap, of 0.15 eV.", "The remaining notes are on the crystal's structure and ground state.", "Learned potentials relaxed some other structures of this formula and put them higher, and DFT didn't calculate them, so one may still be lower."]}, "run_times": {"this_property": ["r²SCAN single point, 2 runs (12 atoms): 9 s (24 k-points) and 17 s (96 k-points) on 4 vCPUs (AMD EPYC).", "r²SCAN single point with band energies, 4 runs (12 atoms, 60 k-points): from 11 s (bands at 45 k-points) to 18 s (bands at 115 k-points) on 16 vCPUs (AMD EPYC), summing to 54 s.", "r²SCAN single point with band energies, 2 runs (12 atoms, 60 k-points, bands at 15 k-points): 14 to 15 s each on 4 vCPUs (AMD EPYC).", "r²SCAN+SOC single point with band energies (12 atoms, 40 k-points, with a search for the band edges over many further k-points): 49 s on 16 vCPUs (AMD EPYC).", "Together these used 31 vCPU-minutes."]}}